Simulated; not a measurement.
{"formula": "Sr2CoNbO6", "space_group": "Fm-3m", "property": "surface energy and band edges", "of": {"face": "(1 1 1)", "termination": "half a plane of Co, with SrO3 at 1.11 Å beneath it as cut"}, "method": {"name": "r²SCAN+U (U = 2.3 eV on Co) on a slab, with HSE06 for the band edges that are marked so", "program": "dft", "known_error": "In our tests on ten faces, ionisation energies were on average 0.4 eV off in HSE06 and 0.8 in r²SCAN, and up to 1.1 and 1.7 too low (MgO), and seven faces' affinities 0.3 and 0.4 eV off on average, and up to 0.9 and 1.2; the surface energy is untested. No slab in those tests had a U."}, "notes": ["The slab has no spin, so any moment that Co would take up at the face is left out.", "The band edges are the crystal's own, and leave out the face's states in the gap.", "The cut leaves half of one plane on each side, and a face that ends in a whole plane can have very different values.", "The cut breaks 22.9 Sr–O (2.75 Å) and 11.5 Co–O (1.91 Å) bonds per nm², for the two new faces together.", "With a U, the d or f electrons at a face may have several states, and no other was sought.", "The slab is bare and stoichiometric. A learned potential (PET-OMat) chose its cut and starting positions, from which r²SCAN+U relaxed it, with its middle held. A reconstruction may have been missed.", "The remaining notes are on the crystal's structure and ground state.", "In a compound of low-spin Fe, Co or Ni without moments, the gap in r²SCAN+U can be too wide as well as too narrow."], "caution": "Some of these results are doubtful; see the notes after them.", "values": {"surface_energy_J_per_m2": 1.79, "ionisation_energy_eV": 5.18, "electron_affinity_eV": 2.72, "ionisation_energy_hse06_eV": 5.88, "electron_affinity_hse06_eV": 2.09, "gap_at_face_eV": 1.61, "filled_surface_states_above_valence_top_eV": 0.12, "empty_surface_states_below_conduction_bottom_eV": 0.74, "tensile_surface_stress_averaged_over_directions_N_per_m": -2.2, "outer_atoms_move_out_from_slab_middle_A": {"Co": -0.39}}, "structure": {"cell": {"a": 7.771}, "sites": [["Sr", "8c", 0.25, 0.25, 0.25], ["Co", "4a", 0, 0, 0], ["Nb", "4b", 0.5, 0.5, 0.5], ["O", "24e", 0.2462, 0, 0]], "relaxed_in": "r²SCAN+U (U = 2.3 eV on Co)", "starting_structure": "a calculated one from the Alexandria database", "slab": {"atoms": 100, "thickness_A": 22.4, "surface_cell": {"a": 5.49, "b": 9.52, "gamma": 90.0}}}, "ground_state": {"method": "r²SCAN+U", "program": "dft", "energy_above_hull_meV_per_atom": 0, "magnetic_order": "none"}, "notes_on_the_results": {"notes": ["The band edges in HSE06 rest on its gap for the crystal, of 3.79 eV. If this gap lies between the filled and the empty d levels of Co, HSE06 may overstate it, since in pyrite it sets such levels over 1 eV farther apart than GW does (Zhang and Jiang, 2021, Front. Chem. 9, 747972)."]}, "run_times": {"this_property": ["The learned potential PET-OMat, first guess at the structure, which DFT may not use (10 atoms): 8 s on 4 vCPUs (AMD EPYC).", "The learned potential PET-OMat, screening and relaxations of candidate slabs, 3 runs (at most 128 atoms): from 55 s (1 face) to 7.5 min (8 faces) on 16 vCPUs, summing to 10 min.", "r²SCAN+U relaxation in a fixed cell, 5 runs (cell with vacuum): from 16 s (50 atoms, 9 k-points, 5 steps) to 3.7 min (160 atoms, 9 k-points, 7 steps) on 16 vCPUs, summing to 7.8 min.", "r²SCAN+U relaxation in a fixed cell (30 atoms, 9 k-points, cell with vacuum, 6 steps): 35 s on 4 vCPUs (AMD EPYC).", "r²SCAN+U single point, 6 runs (cell with vacuum): from 18 s (60 atoms, 6 k-points) to 2.3 min (160 atoms, 9 k-points) on 16 vCPUs (AMD EPYC), summing to 5.8 min.", "r²SCAN+U single point, 7 runs: from 11 s (10 atoms, 112 k-points) to 55 s (50 atoms, 16 k-points, cell with vacuum) on 4 vCPUs, summing to 3.5 min.", "r²SCAN+U single point with band energies, 3 runs (cell with vacuum): from 45 s (50 atoms, 16 k-points, bands at 17 k-points) to 3.8 min (160 atoms, 9 k-points, bands at 14 k-points) on 16 vCPUs (AMD EPYC), summing to 6.7 min.", "r²SCAN+U single point with band energies, 2 runs (10 atoms, bands at 1 k-point): 5 s (4×4×4 k-mesh) and 6 s (5×5×5 k-mesh) on 4 vCPUs (Intel Xeon).", "HSE06 single point with band energies (10 atoms, 5×5×5 k-mesh, bands at 1 k-point): 11 s on 16 vCPUs (AMD EPYC).", "HSE06 single point, 3 runs (cell with vacuum): from 25 s (30 atoms, 9 k-points) to 4.1 min (100 atoms, 4 k-points) on 16 vCPUs (AMD EPYC), summing to 6.4 min.", "Together these used 10 vCPU-hours.", "These runs were for 3 cuts of its faces together."]}}